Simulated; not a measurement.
{"formula": "Ba2BiNbO6", "space_group": "C2/m", "property": "elastic stiffness", "method": {"name": "r²SCAN, from the stresses under strains of about 1% with the atoms relaxed, at 0 K", "program": "dft", "known_error": "In our tests of r²SCAN on semiconductors and insulators without moments, the bulk modulus was typically 6% from the measured one (167 crystals), and the shear modulus 4%, mostly too high (57)."}, "notes": ["The constants are the independent ones, in Voigt's notation, with x along a and y in the plane of a and b.", "The first three moduli are a polycrystal's, as Hill's means of Reuss's and Voigt's bounds, and they give the sound speeds and the Debye temperature. The hydrostatic bulk modulus is a single crystal's, in the limit of zero pressure. The minimum conductivity is Cahill's estimate of what vibrations alone would carry in the same solid fully disordered, at high temperature, and isn't the crystal's.", "An elastically stable crystal can still have unstable vibrations.", "The values leave out spin–orbit coupling.", "The remaining notes are on the crystal's structure and ground state.", "With spin–orbit coupling a gap in r²SCAN is usually too narrow, so it needn't be nearer the real one than the gap without."], "values": {"bulk_modulus_GPa": 134, "shear_modulus_GPa": 43.4, "young_modulus_GPa": 117, "poisson_ratio": 0.35, "elastically_stable": true, "elastic_constants_GPa": {"C11": 221, "C12": 75.2, "C13": 100, "C22": 212, "C23": 107, "C33": 212, "C44": 22.8, "C55": 68.1, "C66": 29.0, "C15": 9.8, "C25": -17.2, "C35": -13.5, "C46": -1.9}, "density_g_per_cm3": 7.08, "hydrostatic_bulk_modulus_GPa": 133, "bulk_modulus_bounds_GPa": [133, 134], "shear_modulus_bounds_GPa": [38.7, 48.1], "universal_anisotropy_index": 1.2, "bulk_over_shear_modulus": 3.08, "young_moduli_along_x_y_z_GPa": [165, 152, 136], "linear_compressibilities_along_x_y_z_per_TPa": [2.57, 2.79, 2.15], "longitudinal_sound_speed_km_per_s": 5.2, "transverse_sound_speed_km_per_s": 2.48, "mean_sound_speed_km_per_s": 2.78, "debye_temperature_K": 331, "minimum_lattice_thermal_conductivity_W_per_m_K": 0.9}, "structure": {"cell": {"a": 10.46, "b": 6.045, "c": 6.111, "beta": 125.28}, "sites": [["Ba", "4i", 0.2489, 0, 0.744], ["Bi", "2a", 0, 0, 0], ["Nb", "2d", 0, 0.5, 0.5], ["O", "4i", 0.271, 0, 0.2064], ["O", "8j", 0.0351, 0.2675, 0.3075]], "relaxed_in": "r²SCAN", "starting_structure": "a calculated one from the Open Quantum Materials Database"}, "ground_state": {"method": "r²SCAN", "program": "dft", "energy_above_hull_meV_per_atom": 22, "magnetic_order": "none"}, "notes_on_the_results": {"notes": ["The remaining notes are on the crystal's structure and ground state.", "The crystal's relaxation began in space group P-1 with 10 atoms in the primitive cell, and ended within 0.03 Å of the higher symmetry of space group C2/m.", "Without spin–orbit coupling, a wide gap in r²SCAN of an oxide of Bi is typically within about 10% of the measured edge of absorption."]}, "run_times": {"this_property": ["r²SCAN relaxation in a fixed cell for the elastic constants, 13 runs (10 atoms, 5×5×5 k-mesh): from 7 s (4 steps) to 21 s (5 steps) on 16 vCPUs, summing to 2.9 min."]}}